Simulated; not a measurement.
{"formula": "TaW2Se4S2", "space_group": "R3m", "property": "plasma frequency and Fermi velocity", "method": {"name": "r²SCAN+rVV10", "program": "The DFT code and BoltzTraP2 26.3.1", "known_error": "In our tests on 28 metals, its plasma frequencies missed the measured ones by 13% in the median and were mostly too high, most of all in the magnets Fe and FeSn, at 1.7 and 2.6 times the measured."}, "notes": ["BoltzTraP2 interpolated the bands from 2489 irreducible k-points. The sums over the Fermi surface are at 300 K, without spin–orbit coupling. The plasma frequency is Drude's, unscreened. All electrons are taken to have one mean free path λ, which isn't calculated. Correlations that make electrons heavier are left out.", "These are the figures of the magnetic order that is given, and can change much with that order."], "caution": "The crystal's structure or ground state is in some doubt; see the notes after the results.", "structure": {"cell": {"a": 3.311, "c": 57.522}, "sites": [["Ta", "3a", 0, 0, 0], ["W", "3a", 0, 0, 0.2238], ["W", "3a", 0, 0, 0.4438], ["Se", "3a", 0, 0, 0.0816], ["Se", "3a", 0, 0, 0.1393], ["Se", "3a", 0, 0, 0.5283], ["Se", "3a", 0, 0, 0.586], ["S", "3a", 0, 0, 0.3062], ["S", "3a", 0, 0, 0.3605]], "relaxed_in": "r²SCAN+rVV10", "starting_structure": "a calculated one from the Alexandria database"}, "values": {"plasma_frequency_eV": 1.58, "rms_fermi_velocity_1e5_m_per_s": 2.75, "resistivity_times_mean_free_path_1e-16_ohm_m2": 59.1, "lowest_plasma_frequency_eV": 0.37, "highest_plasma_frequency_eV": 1.91, "resistivity_times_mean_free_path_along_best_axis_1e-16_ohm_m2": 40.3, "resistivity_times_mean_free_path_along_worst_axis_1e-16_ohm_m2": 887, "spin_polarisation_of_current_percent": 7}, "ground_state": {"method": "r²SCAN+rVV10", "program": "dft", "energy_above_hull_meV_per_atom": 8, "magnetic_order": "ferromagnetic", "kind_of_order_is_decided_in_this_method": false}, "notes_on_the_results": {"notes": ["The plasma frequency is 1.91 eV in the ab plane and 0.37 along c, with a root mean square of 1.58.", "The resistivity times λ is 40.3 × 10⁻¹⁶ Ω m² in the ab plane and 887 along c, with a harmonic mean of 59.1.", "The mean plasma frequency is 1.15 eV for the majority spin and 1.08 eV for the minority spin, which add in squares. In these sums the two spins have 0.07 and 0.18 states per eV and atom, with root-mean-square velocities of 3.81 and 2.20 × 10⁵ m/s. With one relaxation time, the current's spin polarisation is 7%, in favour of the majority spin.", "The remaining notes are on the crystal's structure and ground state.", "The crystal's relaxation moved far from the starting structure.", "The crystal's relaxation began in space group P3m1 with 9 atoms in the primitive cell, and didn't keep that symmetry.", "The magnetic order is undecided, since the lowest states are too close to rank with confidence. DFT often gives a metal weak moments that the real one lacks, so this one's may not be real."]}, "run_times": {"this_property": ["r²SCAN+rVV10 single point with band energies, 9 runs (9 atoms, 512 k-points, spin-polarised): from 44 s (bands at 320 k-points) to 1.7 min (bands at 829 k-points) on 16 vCPUs (AMD EPYC), summing to 11 min.", "BoltzTraP2, band interpolation and Boltzmann transport, 4 runs (9 atoms, 6 bands): from 3 s (113 irreducible k-points) to 39 s (2,489 irreducible k-points) on 4 vCPUs, summing to 49 s.", "Together these used 2.9 vCPU-hours."]}}